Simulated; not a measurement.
{"formula": "Ag2Ta4O11", "space_group": "R-3c", "property": "effective masses", "method": {"name": "r²SCAN without spin–orbit coupling or phonons, as the bare bands' conductivity masses, averaged over each edge's carriers at 300 K", "program": "The DFT code and BoltzTraP2 26.3.1", "known_error": "We have no test on bands as narrow as its holes', whose masses depend strongly on the functional, and whose real carriers often hop as small polarons, while in our tests the electrons' masses of 12 semiconductors were 8% off HSE06's."}, "notes": ["A carrier's mass is the harmonic mean over directions.", "The distance to the next band is the least at one k-point, among the states within 0.1 eV of the edge.", "Spin–orbit coupling on its heavy atoms can change the masses markedly.", "Coordinates of k are in the reciprocal axes of the conventional cell.", "The remaining notes are on the crystal's structure and ground state.", "r²SCAN puts Cu's and Ag's filled d levels too high, so such a compound's gap is typically 0.8 to 1.5 eV too narrow, and can close."], "values": {"electron_mass_mₑ": 0.54, "electron_masses_by_direction_mₑ": {"in the ab plane": 0.47, "along c": 0.78}, "electron_density_of_states_mass_mₑ": 0.53, "effective_density_of_conduction_states_at_300_K_per_cm3": 9.8e+18, "conduction_bottom_at": "Γ", "distance_to_the_next_conduction_band_eV": 0.39, "hole_mass_mₑ": 4.3, "hole_masses_by_direction_mₑ": {"in the ab plane": 7.0, "along c": 2.5}, "hole_density_of_states_mass_mₑ": 9.1, "effective_density_of_valence_states_at_300_K_per_cm3": 6.9e+20, "valence_top_at": "near k = (0.14, 0.14, 0)", "distance_to_the_next_valence_band_eV": 0.0}, "structure": {"cell": {"a": 6.213, "c": 36.957}, "sites": [["Ag", "12c", 0, 0, 0.1707], ["Ta", "6b", 0, 0, 0], ["Ta", "18e", 0.3635, 0, 0.25], ["O", "12c", 0, 0, 0.0932], ["O", "18e", 0.752, 0, 0.25], ["O", "36f", 0.0347, 0.2768, 0.531]], "relaxed_in": "r²SCAN", "starting_structure": "a calculated one from the Materials Project"}, "ground_state": {"method": "r²SCAN", "program": "dft", "energy_above_hull_meV_per_atom": 0, "magnetic_order": "none"}, "run_times": {"this_property": ["r²SCAN single point with band energies, 5 runs (34 atoms, 32 k-points): from 10 s (bands at 28 k-points) to 76 s (bands at 320 k-points) on 16 vCPUs (AMD EPYC), summing to 3.1 min.", "r²SCAN single point with band energies (34 atoms, 32 k-points, bands at 1 k-point): 19 s on 4 vCPUs (AMD EPYC).", "BoltzTraP2, band interpolation and Boltzmann transport (34 atoms, 10 bands, 238 irreducible k-points): 5 s on 4 vCPUs (AMD EPYC).", "Together these used 51 vCPU-minutes."]}}